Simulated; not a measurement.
{"formula": "PdNF", "space_group": "P-1", "property": "electronic permittivity and Born charges", "method": {"name": "HSE06 perturbation theory, with the ions held, on the structure from r²SCAN+rVV10", "program": "dft", "known_error": "In our tests of HSE06 on 19 crystals without moments, the electronic permittivity was typically 2% from the measured one, and at worst 35% too low."}, "notes": ["HSE06, or a U, can also open a gap in a crystal that is really a metal, and an insulator's response then doesn't apply to it.", "The structure's stability wasn't tested in HSE06."], "caution": "Some of these results are doubtful; see the notes after them.", "values": {"electronic_permittivity": null, "refractive_index": null, "principal_refractive_indices": null, "birefringence": null, "reflectance_below_the_gap": null, "electronic_polarisability_Å3_per_formula_unit": null, "electronic_permittivity_tensor": null, "born_charges_e": null}, "structure": {"cell": {"a": 3.085, "b": 5.086, "c": 5.495, "alpha": 83.25, "beta": 75.62, "gamma": 78.21}, "sites": [["Pd", "2i", 0.2125, 0.2888, 0.099], ["N", "2i", 0.0389, 0.4538, 0.4086], ["F", "2i", 0.419, 0.1053, 0.7792]], "relaxed_in": "r²SCAN+rVV10", "starting_structure": "a calculated one from the Alexandria database"}, "ground_state": {"method": "r²SCAN+rVV10", "program": "dft", "energy_above_hull_meV_per_atom": 111, "magnetic_order": "none"}, "notes_on_the_results": {"notes": ["The numbers that follow are only as calculated, and are too unsure to count as results. The response to a field didn't converge with the k-points of our usual mesh, and no finer one was run.", "Electronic permittivity ε∞, with the ions held: principal values of 4.60, 5.95 and 8.71, with a mean of 6.42. Well below the gap and above the vibrations, the mean gives a refractive index of 2.533, and the birefringence is 0.807.", "Born charges in e, as means over directions: Pd +0.93 (principal values −0.85, +1.02 and +2.62), N +0.46 (principal values −0.22, +0.41 and +1.18), F −1.39 (principal values −3.08, −0.83 and −0.26).", "The crystal has no gap in r²SCAN+rVV10, and a separate run found one of 0.57 eV in HSE06.", "Where the gap without exact exchange is narrow or closed, as it is here, HSE06's electronic permittivity can be far off.", "The remaining notes are on the crystal's structure and ground state.", "The ground state's bands, in r²SCAN+rVV10, touch or overlap only slightly, and that functional can close a real gap."]}, "run_times": {"this_property": ["HSE06 single point (6 atoms, 108 k-points): 13 s on 16 vCPUs (Intel Xeon).", "HSE06 DFPT permittivity and Born charges with their ground state (6 atoms, 108 k-points): 13 min on 16 vCPUs (Intel Xeon).", "Together these used 3.4 vCPU-hours."]}}